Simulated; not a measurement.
{"material": "amorphous SiO₂/largely crystalline HfO₂ with an oxide layer of 50% Be and 50% Ho, at 10.9×10¹⁴ cations/cm²", "family": "thinner and thicker dipole layers between amorphous silica and largely crystalline hafnia", "design": {"dopant": "Ho", "codopant": "Be", "share": 50, "cations": 12}, "added_cations_1e14_per_cm2": {"Be": 5.44, "Ho": 5.44}, "method": "Learned potentials made this structure. NEP89 quenched the two films, and PET-MAD relaxed them, and then, with every mass set to 25 u, melted the middle of the stack at 5000 K, held it at 3200 K for 4.5 ps, cooled it to 1400 K in 9 ps and then to 100 K, and relaxed it. r²SCAN in our DFT code at 500 eV (PAW, Γ point, dipole correction) then relaxed it for up to 12 steps, towards 0.12 eV/Å. Atoms tagged 0 stayed where the potentials put them, and those tagged 2 moved as one body. The undoped stacks' and crystalline oxides' values were calculated beforehand in our DFT code, with the same PAW files. A threshold shift is the vacuum step of a blank, which is the same stack with a layer of HfO₂, less this stack's. The learned potential is poor for open 4f shells, so it melted Y in place of Ho, and only the DFT relaxation tells the two apart. There Ho is trivalent, with its 4f electrons held in the core, so their levels are left out of the gap. The blank's layer has as many cations as this one. What HSE06 adds to the blank is taken from a blank with eight. No cell was tested for whether bonds still join the silica to the hafnia.", "check_against_measurements": "At this dose the method failed its check. With La, Al and Y, mean shifts from the blank were 0.37 V off, where predicting no shift gives 0.29, though the three came out in the measured order. From the stack with no layer, which wasn't the check's zero, they were 0.20 V off. The measured values were interpolated or scaled from other doses, and the other elements and quantities are unchecked at this one. No measured shift was compared for Be. No measured shift was compared for Ho.", "limits": "There is no silicon channel, gate metal or fixed charge, and the layer was put at the interface by hand. The potentials have no explicit long-range electrostatics. PET-MAD's energies favour large dipoles more than r²SCAN's do, so it probably exaggerates differences between layers. The slab's free faces can set its gap. The melt's height is fixed by an assumed volume for each oxide, which the added thickness mostly repeats.", "note": "This is one small glass. Its step scatters from glass to glass by 0.6 to 1.2 V, depending on the layer, so only the mean of many is a prediction. A state's shares are as our DFT code divides it among the atoms, and another division would give other shares.", "caution": "Some of these results are doubtful; see the notes after them.", "zero_of_the_shifts": "The blank only adds HfO₂ to HfO₂, which should shift nothing, yet its vacuum step lies 0.41 ± 0.05 V from that of the stack with no layer, for an unknown cause. So the zero of these shifts is unsure by about that much, and those from the blank were mostly more negative than the measured ones. This layer's mean shift is negative from the blank and positive from the stack with no layer, so the calculation doesn't show which way it moves a threshold.", "threshold_shift_of_all_cells_V": {"mean": -0.375, "standard_error": 0.075, "cells": 128, "mean_from_the_stack_with_no_layer": 0.035}, "r2SCAN": {"vacuum_step_hafnia_less_silica_eV": -0.148, "slab_gap_eV": 3.889, "highest_filled_state_shares": {"O": 0.96, "Si": 0.0, "Hf": 0.04, "Ho": 0.0, "Be": 0.0}, "lowest_empty_state_shares": {"O": 0.61, "Si": 0.09, "Hf": 0.14, "Ho": 0.07, "Be": 0.09}, "threshold_shift_V": -1.796, "largest_force_left_eV_per_angstrom": 0.467, "dopants": {"Be": {"effective_coordination_number": 2.89, "oxygen_bond_angstrom": 1.557, "share_of_its_oxygens_on_Si": 0.38, "share_of_its_oxygens_on_Hf": 0.56}, "Ho": {"effective_coordination_number": 5.71, "oxygen_bond_angstrom": 2.271, "share_of_its_oxygens_on_Si": 0.4, "share_of_its_oxygens_on_Hf": 0.6}}, "Si_O_Si_bridges": 41, "oxygens_on_one_Si": 14, "O_O_bonds": 0}, "structure_from_the_learned_potentials": {"cell_angstrom": [10.5, 10.5, 29.0], "elements": "O O O O O Si Si O O O O O O O Si O O Si O O O Si Si Si Si O O Si O O O Si O Si O O O O O O O Si O O O Si O Si O O Si Si O O Si O Si O O Si Si O O O Si O Si O O Si O Si Hf Hf Hf Hf Hf O O O O Hf O O Hf O Hf Hf Hf O O O O Hf O Hf O O O O O O O O O O O O O O O Hf Hf O Hf O Hf O O O Hf O Hf O O O O Hf O Hf O Hf Hf Hf O O O O O O O O O Hf O O Ho O O O Be Be O O O O Be O Ho Be Ho Be Be O O Ho Ho O O O Ho", "tags": "111011110011111000011110100010110000011011011000010000010010110001100001212121212122212122111222111222212211211212212212111122111111212212212211111111111111111111111111111", "positions_angstrom": [[10.187, 9.859, 12.286], [2.556, 8.581, 10.666], [1.924, 4.902, 10.078], [6.349, 4.383, 5.653], [6.894, 9.014, 9.142], [4.059, 8.722, 11.338], [1.283, 4.912, 11.588], [6.399, 2.717, 9.922], [3.03, 7.819, 6.006], [0.044, 4.913, 8.384], [10.444, 0.313, 9.786], [8.001, 3.346, 12.176], [8.105, 0.161, 10.797], [1.653, 1.99, 14.462], [1.883, 8.478, 16.144], [4.617, 9.996, 6.174], [5.6, 1.878, 5.66], [1.66, 4.864, 8.44], [2.139, 3.711, 7.408], [4.112, 8.602, 12.911], [7.694, 8.097, 11.661], [2.654, 2.612, 13.333], [2.492, 9.336, 9.214], [7.954, 4.515, 5.918], [5.632, 6.073, 10.476], [3.749, 8.804, 8.355], [10.024, 2.492, 7.339], [2.183, 3.877, 5.787], [4.731, 4.867, 9.875], [4.959, 3.397, 7.733], [2.243, 7.827, 14.636], [9.292, 3.309, 11.308], [3.728, 3.622, 5.357], [8.817, 10.15, 6.054], [9.662, 0.844, 5.322], [1.021, 2.878, 5.192], [1.15, 9.013, 8.352], [3.207, 9.222, 16.871], [6.653, 6.438, 9.251], [2.187, 6.271, 7.845], [10.169, 4.692, 11.484], [3.536, 1.031, 10.754], [5.723, 0.973, 8.132], [9.382, 8.495, 9.833], [2.547, 0.406, 9.621], [6.803, 7.678, 8.205], [1.872, 5.429, 5.378], [10.202, 9.527, 8.836], [5.679, 7.827, 7.036], [9.021, 0.258, 15.305], [5.149, 3.364, 6.105], [10.038, 2.383, 5.712], [9.385, 9.998, 7.555], [8.171, 4.303, 7.533], [5.798, 0.552, 6.55], [3.914, 2.442, 10.085], [9.48, 3.697, 8.281], [8.848, 3.365, 5.172], [10.086, 1.954, 11.777], [4.233, 8.568, 6.841], [7.889, 9.066, 10.411], [9.099, 3.113, 9.711], [7.244, 10.468, 6.171], [8.555, 5.945, 5.401], [9.135, 7.288, 6.12], [1.909, 3.722, 12.427], [5.033, 3.367, 9.344], [8.223, 7.359, 7.479], [0.26, 7.228, 6.298], [1.817, 6.752, 6.334], [8.934, 8.699, 5.319], [9.742, 0.476, 11.242], [0.95, 1.298, 23.392], [10.205, 4.721, 19.592], [3.544, 3.048, 22.307], [2.804, 6.078, 18.72], [8.792, 6.548, 22.284], [1.089, 1.41, 17.453], [2.428, 4.797, 22.012], [6.145, 8.283, 19.112], [7.673, 4.799, 21.999], [3.906, 4.988, 15.508], [4.915, 3.052, 23.781], [7.357, 10.042, 23.817], [6.209, 1.296, 23.403], [8.887, 10.045, 20.208], [3.545, 6.55, 22.304], [0.161, 1.289, 15.652], [8.79, 10.048, 22.283], [2.101, 3.046, 23.828], [0.95, 9.977, 19.423], [3.813, 6.962, 20.106], [6.37, 1.354, 14.345], [6.209, 4.798, 23.401], [10.159, 3.048, 23.759], [0.954, 4.795, 23.394], [0.945, 6.536, 19.682], [1.178, 4.782, 17.753], [1.346, 6.281, 12.554], [4.954, 1.304, 21.822], [4.955, 8.298, 21.82], [7.358, 6.548, 23.815], [2.1, 6.548, 23.821], [6.948, 9.824, 17.0], [7.674, 8.297, 21.996], [10.201, 1.301, 21.802], [3.927, 3.477, 16.817], [9.023, 3.025, 20.143], [10.202, 8.302, 21.804], [8.846, 0.917, 18.117], [8.993, 8.243, 18.224], [6.211, 8.295, 23.399], [2.76, 10.346, 18.604], [7.357, 3.049, 23.817], [0.953, 8.299, 23.392], [4.077, 6.275, 17.14], [3.542, 10.051, 22.304], [4.913, 10.051, 23.776], [0.679, 9.532, 15.961], [2.099, 10.049, 23.825], [2.242, 3.021, 18.052], [8.919, 6.547, 20.202], [7.248, 10.254, 18.891], [6.291, 1.502, 18.625], [10.16, 6.549, 23.758], [4.914, 6.55, 23.78], [3.53, 1.614, 18.709], [7.44, 6.526, 18.75], [3.875, 9.628, 19.99], [8.421, 4.785, 16.095], [6.221, 5.033, 19.066], [5.422, 3.372, 18.361], [8.791, 3.049, 22.284], [10.297, 8.233, 19.706], [2.426, 1.3, 22.009], [10.202, 4.796, 21.806], [9.346, 2.899, 15.874], [2.429, 8.302, 22.011], [4.952, 4.803, 21.821], [8.847, 5.046, 18.139], [10.158, 10.054, 23.758], [7.673, 1.297, 22.006], [0.938, 2.974, 19.621], [10.095, 1.354, 19.603], [4.596, 10.259, 10.966], [2.015, 5.337, 15.183], [6.774, 7.029, 13.514], [6.149, 5.563, 11.92], [9.992, 5.933, 15.82], [3.964, 3.471, 13.935], [0.864, 5.804, 16.509], [1.679, 6.38, 14.096], [4.884, 7.5, 10.698], [1.493, 7.246, 17.127], [8.861, 7.603, 14.022], [6.328, 8.963, 14.65], [6.548, 1.411, 9.254], [7.124, 4.968, 14.498], [6.26, 3.455, 13.195], [4.771, 8.256, 20.192], [9.929, 7.792, 12.263], [6.322, 10.391, 14.269], [3.718, 7.744, 14.026], [3.091, 1.416, 12.287], [6.689, 3.561, 16.814], [8.912, 8.636, 15.971], [5.455, 8.113, 16.605], [3.479, 4.244, 19.205], [7.225, 6.791, 16.711], [4.699, 6.709, 14.632], [7.492, 1.55, 16.351]]}, "structure_after_r2SCAN": {"cell_angstrom": [10.5, 10.5, 29.0], "elements": "O O O O O Si Si O O O O O O O Si O O Si O O O Si Si Si Si O O Si O O O Si O Si O O O O O O O Si O O O Si O Si O O Si Si O O Si O Si O O Si Si O O O Si O Si O O Si O Si Hf Hf Hf Hf Hf O O O O Hf O O Hf O Hf Hf Hf O O O O Hf O Hf O O O O O O O O O O O O O O O Hf Hf O Hf O Hf O O O Hf O Hf O O O O Hf O Hf O Hf Hf Hf O O O O O O O O O Hf O O Ho O O O Be Be O O O O Be O Ho Be Ho Be Be O O Ho Ho O O O Ho", "tags": "111011110011111000011110100010110000011011011000010000010010110001100001212121212122212122111222111222212211211212212212111122111111212212212211111111111111111111111111111", "positions_angstrom": [[10.3, 9.646, 12.201], [2.587, 8.595, 10.637], [2.011, 4.799, 10.022], [6.349, 4.383, 5.653], [6.918, 8.995, 9.159], [4.077, 8.824, 11.317], [1.369, 4.791, 11.52], [6.206, 2.699, 10.102], [3.03, 7.819, 6.006], [0.044, 4.913, 8.384], [10.378, 0.303, 9.797], [8.208, 3.591, 12.349], [8.117, -0.003, 10.944], [1.878, 1.901, 14.485], [2.015, 8.362, 15.809], [4.617, 9.996, 6.174], [5.6, 1.878, 5.66], [1.66, 4.864, 8.44], [2.139, 3.711, 7.408], [4.035, 8.929, 12.881], [7.805, 7.834, 11.523], [2.737, 2.518, 13.26], [2.484, 9.33, 9.191], [7.954, 4.515, 5.918], [5.562, 6.082, 10.411], [3.749, 8.804, 8.355], [10.024, 2.492, 7.339], [2.183, 3.877, 5.787], [4.61, 4.933, 9.771], [4.959, 3.397, 7.733], [2.221, 7.684, 14.319], [9.345, 3.292, 11.314], [3.728, 3.622, 5.357], [8.817, 10.15, 6.054], [9.662, 0.844, 5.322], [1.021, 2.878, 5.192], [1.15, 9.013, 8.352], [3.423, 9.105, 16.381], [6.571, 6.425, 9.186], [2.187, 6.271, 7.845], [10.265, 4.649, 11.317], [3.467, 1.036, 10.646], [5.723, 0.973, 8.132], [9.42, 8.433, 9.765], [2.48, 0.409, 9.527], [6.803, 7.678, 8.205], [1.872, 5.429, 5.378], [10.202, 9.527, 8.836], [5.679, 7.827, 7.036], [9.235, 0.216, 14.721], [5.149, 3.364, 6.105], [10.038, 2.383, 5.712], [9.385, 9.998, 7.555], [8.171, 4.303, 7.533], [5.798, 0.552, 6.55], [3.751, 2.479, 9.983], [9.48, 3.697, 8.281], [8.848, 3.365, 5.172], [9.999, 1.862, 11.79], [4.233, 8.568, 6.841], [7.945, 8.947, 10.41], [9.033, 3.103, 9.712], [7.244, 10.468, 6.171], [8.555, 5.945, 5.401], [9.135, 7.288, 6.12], [1.866, 3.56, 12.372], [4.906, 3.41, 9.341], [8.223, 7.359, 7.479], [0.26, 7.228, 6.298], [1.817, 6.752, 6.334], [8.934, 8.699, 5.319], [9.758, 0.346, 11.307], [1.356, 1.225, 22.799], [10.626, 4.616, 19.029], [3.95, 2.975, 21.714], [3.206, 5.957, 18.25], [9.198, 6.475, 21.691], [1.525, 1.243, 17.246], [2.834, 4.724, 21.418], [6.503, 8.244, 18.553], [8.079, 4.726, 21.406], [4.558, 4.937, 15.1], [5.321, 2.979, 23.187], [7.763, 9.969, 23.224], [6.615, 1.223, 22.81], [9.31, 10.04, 19.605], [3.951, 6.477, 21.711], [0.276, 1.1, 15.533], [9.196, 9.975, 21.69], [2.507, 2.972, 23.235], [1.36, 9.788, 18.966], [4.221, 6.897, 19.554], [6.541, 1.266, 13.865], [6.616, 4.725, 22.807], [10.565, 2.974, 23.166], [1.36, 4.722, 22.801], [1.343, 6.412, 19.241], [1.55, 4.613, 17.323], [1.465, 6.163, 12.396], [5.36, 1.231, 21.228], [5.361, 8.225, 21.227], [7.764, 6.475, 23.222], [2.506, 6.475, 23.228], [7.246, 9.78, 16.43], [8.08, 8.224, 21.403], [10.607, 1.228, 21.209], [4.487, 3.434, 16.426], [9.434, 2.94, 19.481], [10.608, 8.229, 21.211], [9.42, 0.805, 17.343], [9.23, 8.262, 17.698], [6.617, 8.222, 22.806], [3.104, 10.281, 18.078], [7.764, 2.976, 23.224], [1.359, 8.226, 22.798], [4.544, 6.224, 16.761], [3.949, 9.978, 21.71], [5.32, 9.978, 23.182], [0.801, 9.418, 15.722], [2.505, 9.975, 23.231], [2.74, 2.914, 17.586], [9.294, 6.461, 19.591], [7.702, 10.074, 18.322], [6.807, 1.357, 18.097], [10.566, 6.476, 23.165], [5.32, 6.476, 23.187], [4.026, 1.495, 18.154], [7.798, 6.49, 18.163], [4.253, 9.552, 19.425], [8.821, 4.69, 15.566], [6.663, 4.989, 18.596], [5.906, 3.272, 17.972], [9.197, 2.976, 21.691], [10.697, 8.101, 19.116], [2.832, 1.227, 21.416], [10.608, 4.723, 21.213], [9.579, 2.823, 15.424], [2.835, 8.228, 21.417], [5.358, 4.73, 21.228], [9.284, 5.096, 17.458], [10.564, 9.981, 23.164], [8.079, 1.224, 21.412], [1.4, 2.909, 19.172], [10.571, 1.276, 19.018], [4.615, 10.32, 10.769], [2.551, 5.214, 14.912], [6.892, 6.824, 13.305], [6.142, 5.413, 11.733], [10.596, 5.577, 15.11], [4.122, 3.326, 13.616], [1.35, 5.503, 16.03], [1.675, 6.116, 13.998], [4.918, 7.523, 10.83], [1.746, 7.116, 16.813], [9.019, 7.214, 13.772], [6.683, 8.883, 14.152], [6.37, 1.405, 9.357], [6.594, 4.758, 14.29], [6.202, 3.242, 12.709], [5.15, 8.209, 19.628], [10.092, 7.55, 12.051], [6.56, 10.298, 13.783], [3.705, 7.78, 13.777], [3.043, 1.306, 12.176], [7.235, 3.496, 16.485], [9.014, 8.658, 15.448], [5.685, 8.1, 16.126], [3.89, 4.125, 18.773], [7.494, 6.775, 16.124], [4.842, 6.9, 14.299], [7.724, 1.483, 15.825]]}, "notes_on_the_results": {"known_limit": "Where our DFT code holds a lanthanide's 4f shell in the core, it uses pslibrary's PAW files with an added f projector. That projector was set by agreement with VASP, so a repeat in VASP isn't wholly independent. "}, "run_times": ["melt and quench of 2 cells with the learned potential PET-MAD, 64 runs (171 atoms): 2,297 to 5,352 s each on 4 vCPUs (AMD EPYC, Intel Xeon).", "r²SCAN relaxation in our DFT code, 128 runs (171 atoms): 134 to 730 s each on 16 vCPUs (AMD EPYC, Intel Xeon).", "HSE06 single point in our DFT code, 4 runs (171 atoms): 404 to 484 s each on 16 vCPUs (AMD EPYC)."]}